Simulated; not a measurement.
{"formula": "Co2Cr3O12", "space_group": "Pbcn", "property": "orbital make-up of the electronic states", "method": {"name": "r²SCAN+U (U = 2.3 eV on Co and 1 eV on Cr), with Löwdin's projections of the states", "program": "our DFT code", "known_error": "In our tests on eleven compounds of Cr to Ni, VASP's U, which acts on other orbitals than our DFT code's, gave the d states 1 to 9 points more of the valence edge, in one made the lowest empty state another band's, and moved the d states' centre up by up to 0.4 eV and the anion's p down by up to 0.6 in the five where those were compared, while another choice of orbitals often changes a share by 10 to 60% of itself."}, "notes": ["Our DFT code projects the states on free atoms' orbitals, made orthogonal by Löwdin's method, and our own script averages over energy, so counts and shares are approximate.", "A shell's centre is the mean energy of the middle 80% of its filled states, over all its element's atoms, and its marks are the means around their 10% and 90% points. Its count includes its share of the bonds, so a formally empty shell has one too.", "What a shell has below the lowest energy that is counted, as in the 2s bands of N, O and F, is left out, so its count can be short.", "Energies are from the valence-band top, and states are counted down to −12 eV. A shell may have gaps between its marks, so its centre is a mean and needn't be a level. Weight in a distant band can pull a mark far out, and the centre too.", "The U lowers the filled states of the shell that it acts on and raises the empty ones, so these figures depend on its size.", "The shares of the highest filled and the lowest empty state are means over any states that are degenerate with them. Those within 0.3 eV can differ, since a flatter band nearby can outweigh that state.", "The rest of the states lies in shells that aren't named, such as most elements' outer s, or in no orbital, as between the atoms. Most metals' empty p shells aren't projected on, so their neighbours' counts and shares take in part of that weight.", "The remaining notes are on the crystal's structure and ground state.", "In our tests on oxides, the gap in r²SCAN with a U missed measured ones by 0.5 eV on average, and was about as often too wide as too narrow.", "r²SCAN+U can choose the wrong magnetic order, or give one to a crystal that really has none."], "caution": "The crystal's structure or ground state is in some doubt; see the notes after the results.", "values": {"filled_shells": {"Co 3d": {"electrons_per_atom": 6.7, "centre_eV": -4.63, "lower_mark_eV": -6.7, "upper_mark_eV": -1.1}, "Cr 3d": {"electrons_per_atom": 3.9, "centre_eV": -3.69, "lower_mark_eV": -5.1, "upper_mark_eV": -2.1}, "O 2p": {"electrons_per_atom": 4.7, "centre_eV": -2.32, "lower_mark_eV": -4.8, "upper_mark_eV": -0.3}}, "shares_within_0.3_eV_of_the_valence_band_top_percent": {"O 2p": 89, "Co 3d": 8, "Cr 3d": 1, "the rest": 1}, "shares_within_0.3_eV_of_the_conduction_band_bottom_percent": {"Co 3d": 69, "Cr 3d": 15, "O 2p": 14, "the rest": 1}, "shares_of_the_highest_filled_state_percent": {"O 2p": 94, "Co 3d": 5, "the rest": 1}, "shares_of_the_lowest_empty_state_percent": {"Co 3d": 68, "Cr 3d": 19, "O 2p": 12, "the rest": 1}}, "structure": {"cell": {"a": 12.26, "b": 8.902, "c": 8.908}, "sites": [["Co", "8d", 0.1213, 0.2492, 0.04], ["Cr", "4c", 0, 0.5174, 0.25], ["Cr", "8d", 0.1473, 0.0906, 0.3817], ["O", "8d", 0.0262, 0.1572, 0.4112], ["O", "8d", 0.0523, 0.3797, 0.8814], ["O", "8d", 0.0964, 0.4071, 0.1806], ["O", "8d", 0.1463, 0.0973, 0.903], ["O", "8d", 0.1856, 0.1286, 0.2108], ["O", "8d", 0.2318, 0.1633, 0.5022]], "relaxed_in": "r²SCAN+U (U = 2.3 eV on Co and 1 eV on Cr)", "starting_structure": "a calculated one from the Alexandria database"}, "ground_state": {"method": "r²SCAN+U", "program": "our DFT code", "energy_above_hull_meV_per_atom": 64, "magnetic_order": "antiferromagnetic", "kind_of_order_is_decided_in_this_method": false}, "notes_on_the_results": {"notes": ["The remaining notes are on the crystal's structure and ground state.", "The magnetic order is undecided, since the lowest states are too close to rank with confidence.", "The gap depends on the order: in r²SCAN+U and on the same k-points, another state, with a net moment of 8.0 μB per formula unit, has a gap that is 0.07 eV narrower.", "The electrons with a U may settle in several states, and this is the lowest that a search found in this cell."]}, "run_times": {"this_property": ["Our DFT code, r²SCAN+U single point with density of states (68 atoms, 3×3×3 k-mesh, 245-point k-mesh for the density of states, spin-polarised): 15 min on 16 vCPUs (AMD EPYC)."]}}